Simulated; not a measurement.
{"formula": "CoCu3Al4", "space_group": "P4/mmm", "property": "surface energy and work function", "of": {"face": "(0 0 1)", "termination": "half a plane of Cu, with Al at 1.52 Å, Cu at 3.01 Å, Al at 4.54 Å and Co at 5.89 Å beneath it as cut"}, "method": {"name": "r²SCAN on a slab", "program": "dft", "known_error": "In our r²SCAN tests on four faces of Fe and Ni, work functions were 0.25 to 1.0 eV too low, and Fe's mean surface energy matched measurement; other magnets' are untested."}, "notes": ["The slab was started in the crystal's magnetic order, and no other was tried at the face.", "The surface stress is rough: in our test on one face of a metal, it went from 0.8 to 1.9 N/m with the mesh and the thickness.", "The moments are sizes, for each element's outermost atoms, however deep those lie. Each is within a sphere whose radius is about 0.4 of its atom's shortest bond, so a change in that bond at the face changes the value by that alone.", "The cut leaves half of one plane on each side, and a face that ends in a whole plane can have very different values.", "The cut breaks 47.1 Cu–Al (2.56 Å) and 11.8 Cu–Cu (2.91 Å) bonds per nm², for the two new faces together.", "The slab is bare and stoichiometric. A learned potential (PET-OMat) chose its cut and starting positions, from which r²SCAN relaxed it. A reconstruction may have been missed, and no other thickness was tried.", "The remaining notes are on the crystal's structure and ground state.", "r²SCAN puts the magnetic metals Cr, Fe and Co too low in energy beside many of their compounds, so one that has been made can seem unstable, most of all where that element is among its competing phases.", "r²SCAN can give a metal moments that are too large, or that the real one lacks, and can choose the wrong order."], "values": {"surface_energy_J_per_m2": 1.44, "work_function_eV": 4.45, "tensile_surface_stress_averaged_over_directions_N_per_m": 1.1, "outer_atoms_move_out_from_slab_middle_A": {"Cu": -0.27}, "moment_within_spheres_of_topmost_atoms_μB": {"Co": 0.84}, "their_moment_within_spheres_in_the_crystal_μB": {"Co": 0.88}}, "structure": {"cell": {"a": 2.915, "c": 11.791}, "sites": [["Co", "1a", 0, 0, 0], ["Cu", "1b", 0, 0, 0.5], ["Cu", "2g", 0, 0, 0.2444], ["Al", "2h", 0.5, 0.5, 0.1145], ["Al", "2h", 0.5, 0.5, 0.3708]], "relaxed_in": "r²SCAN", "starting_structure": "a calculated one from the Alexandria database", "slab": {"atoms": 32, "thickness_A": 23.6, "surface_cell": {"a": 2.91, "b": 5.83, "gamma": 90.0}}}, "ground_state": {"method": "r²SCAN", "program": "dft", "energy_above_hull_meV_per_atom": 21, "magnetic_order": "antiferromagnetic"}, "notes_on_the_results": {"notes": ["Another cut of this face gives 1.59 J/m², as the mean of its two sides."]}, "run_times": {"this_property": ["The learned potential PET-OMat, first guess at the structure, which DFT may not use (16 atoms): 12 s on 4 vCPUs (AMD EPYC).", "The learned potential PET-OMat, screening and relaxations of candidate slabs, 4 runs: from 10 s (at most 130 atoms) to 2.1 min (at most 96 atoms, 12 faces) on 16 vCPUs, summing to 4.2 min.", "r²SCAN relaxation in a fixed cell, 5 runs (spin-polarised, cell with vacuum): from 27 s (16 atoms, 169 k-points, 4 steps) to 11 min (64 atoms, 26 k-points, 6 steps) on 16 vCPUs, summing to 23 min.", "r²SCAN single point, 9 runs (spin-polarised): from 16 s (16 atoms, 1,083 k-points) to 5.0 min (96 atoms, 38 k-points, cell with vacuum) on 16 vCPUs, summing to 17 min.", "Together these used 12 vCPU-hours.", "These runs were for 5 cuts of its faces together."]}}